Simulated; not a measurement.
{"formula": "Rb2MnVS4", "space_group": "Fddd", "property": "orbital make-up of the electronic states", "method": {"name": "r²SCAN+rVV10, with Löwdin's projections of the states", "program": "our DFT code", "known_error": "In our tests on 61 crystals, our DFT code and VASP agreed within 0.05 eV on a centre and 1 point on a share nine times in ten, but another choice of orbitals often changes a share by 10 to 60% of itself, and typically moves a centre by 0.1 eV, or by 0.3 for an early metal's d and 0.7 for a metal's p."}, "notes": ["Our DFT code projects the states on free atoms' orbitals, made orthogonal by Löwdin's method, and our own script averages over energy, so counts and shares are approximate.", "A shell's centre is the mean energy of the middle 80% of its filled states, over all its element's atoms, and its marks are the means around their 10% and 90% points. Its count includes its share of the bonds, so a formally empty shell has one too.", "Energies are from the valence-band top, and states are counted down to −12 eV, or −17 for Rb 4p, V 3d and S 3p. A shell may have gaps between its marks, so its centre is a mean and needn't be a level. Weight in a distant band can pull a mark far out, and the centre too.", "The shares of the highest filled and the lowest empty state are means over any states that are degenerate with them. Those within 0.3 eV can differ, since a flatter band nearby can outweigh that state.", "The rest of the states lies in shells that aren't named, such as most elements' outer s, or in no orbital, as between the atoms. Most metals' empty p shells aren't projected on, so their neighbours' counts and shares take in part of that weight.", "These states are calculated without spin–orbit coupling, which would split Rb 4p.", "The remaining notes are on the crystal's structure and ground state.", "Without a U, the gap in r²SCAN+rVV10 of a compound with moments on an open d shell can be several times too narrow.", "r²SCAN+rVV10 can choose the wrong magnetic order, or give one to a crystal that really has none."], "values": {"filled_shells": {"Rb 4p": {"electrons_per_atom": 6.0, "centre_eV": -11.39, "lower_mark_eV": -11.5, "upper_mark_eV": -11.3}, "Mn 3d": {"electrons_per_atom": 5.4, "centre_eV": -2.88, "lower_mark_eV": -4.4, "upper_mark_eV": -0.8}, "V 3d": {"electrons_per_atom": 3.8, "centre_eV": -2.91, "lower_mark_eV": null, "upper_mark_eV": -0.4}, "S 3p": {"electrons_per_atom": 4.9, "centre_eV": -3.16, "lower_mark_eV": -4.4, "upper_mark_eV": -1.4}}, "shares_within_0.3_eV_of_the_valence_band_top_percent": {"V 3d": 56, "S 3p": 24, "Mn 3d": 17, "the rest": 4}, "shares_within_0.3_eV_of_the_conduction_band_bottom_percent": {"V 3d": 53, "Mn 3d": 24, "S 3p": 13, "the rest": 10}, "shares_of_the_highest_filled_state_percent": {"V 3d": 57, "S 3p": 23, "Mn 3d": 17, "the rest": 2}, "shares_of_the_lowest_empty_state_percent": {"V 3d": 70, "S 3p": 13, "Mn 3d": 11, "the rest": 7}}, "structure": {"origin_choice": 2, "cell": {"a": 5.539, "b": 13.302, "c": 23.61}, "sites": [["Rb", "16g", 0.125, 0.125, 0.3011], ["Mn", "8a", 0.125, 0.125, 0.125], ["V", "8b", 0.125, 0.125, 0.625], ["S", "32h", 0.1052, 0.2773, 0.822]], "relaxed_in": "r²SCAN+rVV10", "starting_structure": "a calculated one from the Alexandria database"}, "ground_state": {"method": "r²SCAN+rVV10", "program": "our DFT code", "energy_above_hull_meV_per_atom": 45, "magnetic_order": "antiferromagnetic"}, "notes_on_the_results": {"notes": ["Part of V 3d lies far down, among the s bands, which pull its lower mark down to −6.1 eV, so that isn't given as a value.", "The highest energy at which Rb 4p holds most of the states is −11.21 eV, and the next band begins 6.00 eV above that."]}, "run_times": {"this_property": ["Our DFT code, r²SCAN+rVV10 single point with density of states (32 atoms, 108 k-points, 605-point k-mesh for the density of states, spin-polarised): 5.6 min on 16 vCPUs (AMD EPYC)."]}}